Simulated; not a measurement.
{"formula": "BaSr2Al", "space_group": "P4mm", "property": "electric field gradients and quadrupole couplings", "method": {"name": "r²SCAN", "program": "dft", "known_error": "These runs use the DFT code's usual PAW data, as the ground state did."}, "notes": ["The gradients are for atoms at rest. Vzz is the tensor's principal value of largest size. A coupling is the size of eQVzz/h, for the isotope's tabulated quadrupole moment Q (Stone, IAEA, INDC(NDS)-0833, 2021). A site's number counts its element's sites in the structure's order.", "The gradients are those of the magnetic state, whose order, uneven filling of the orbitals or slight distortion can give a site a gradient or an asymmetry that the structure's symmetry forbids. Where it makes a site's atoms differ, the largest is given. An NQR line leaves out the hyperfine field of that order, which would split it."], "caution": "Some of these results are doubtful; see the notes after them.", "values": {"sites": {"Ba": {"Vzz_1e21_V_per_m2": -4.39, "asymmetry": 0.0, "isotope": "137Ba", "quadrupole_coupling_size_MHz": 25.1, "highest_NQR_line_MHz": 12.5}, "Sr1": {"Vzz_1e21_V_per_m2": 0.95, "asymmetry": 0.0, "isotope": "87Sr", "quadrupole_coupling_size_MHz": 6.99, "highest_NQR_line_MHz": 1.17}, "Sr2": {"Vzz_1e21_V_per_m2": -0.66, "asymmetry": 0.0, "isotope": "87Sr", "quadrupole_coupling_size_MHz": 4.89, "highest_NQR_line_MHz": 0.815}, "Al": {"Vzz_1e21_V_per_m2": -1.36, "asymmetry": 0.0, "Vzz_axis": "along c", "isotope": "27Al", "quadrupole_coupling_size_MHz": 4.81, "highest_NQR_line_MHz": 1.44}}}, "structure": {"cell": {"a": 4.08, "c": 10.988}, "sites": [["Ba", "1a", 0, 0, 0], ["Sr", "1a", 0, 0, 0.3619], ["Sr", "1b", 0.5, 0.5, 0.6685], ["Al", "1b", 0.5, 0.5, 0.195]], "relaxed_in": "r²SCAN", "starting_structure": "a calculated one from the Alexandria database"}, "ground_state": {"method": "r²SCAN", "program": "dft", "energy_above_hull_meV_per_atom": null, "magnetic_order": "antiferromagnetic"}, "notes_on_the_results": {"notes": ["At Ba, Sr1 and Sr2, a coarser mesh of k-points may change the gradient by up to a quarter, or by 0.04 × 10²¹ V/m² where it is small.", "The remaining notes are on the crystal's structure and ground state.", "Only some starts reach its moments, and DFT often gives such a metal moments that the real one lacks, so this one's may not be real.", "We don't give the energy above the hull, which is in doubt."]}, "run_times": {"this_property": ["r²SCAN single point with electric field gradients (8 atoms, 1,176 k-points, spin-polarised): 3.6 min on 4 vCPUs (Intel Xeon).", "r²SCAN single point with electric field gradients on a coarser k-mesh as a check (8 atoms, 484 k-points, spin-polarised): 2.6 min on 4 vCPUs (Intel Xeon).", "Together these used 25 vCPU-minutes."]}}